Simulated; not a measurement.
{"formula": "Zr2FeRu5B2", "space_group": "P4/mbm", "property": "plasma frequency and Fermi velocity", "method": {"name": "r²SCAN", "program": "The DFT code and BoltzTraP2 26.3.1", "known_error": "In our tests on 28 metals, its plasma frequencies missed the measured ones by 13% in the median and were mostly too high, most of all in the magnets Fe and FeSn, at 1.7 and 2.6 times the measured."}, "notes": ["BoltzTraP2 interpolated the bands from 286 irreducible k-points. The sums over the Fermi surface are at 300 K, without spin–orbit coupling. The plasma frequency is Drude's, unscreened. All electrons are taken to have one mean free path λ, which isn't calculated. Correlations that make electrons heavier are left out.", "These are the figures of the magnetic order that is given, and can change much with that order.", "The remaining notes are on the crystal's structure and ground state.", "r²SCAN can give a metal moments that are too large, or that the real one lacks, and can choose the wrong order."], "values": {"plasma_frequency_eV": 2.39, "rms_fermi_velocity_1e5_m_per_s": 2.58, "resistivity_times_mean_free_path_1e-16_ohm_m2": 23.9, "lowest_plasma_frequency_eV": 2.08, "highest_plasma_frequency_eV": 2.92, "resistivity_times_mean_free_path_along_best_axis_1e-16_ohm_m2": 16.6, "resistivity_times_mean_free_path_along_worst_axis_1e-16_ohm_m2": 30.8}, "structure": {"cell": {"a": 9.285, "c": 3.065}, "sites": [["Zr", "4g", 0.1756, 0.6756, 0], ["Fe", "2a", 0, 0, 0], ["Ru", "2c", 0, 0.5, 0.5], ["Ru", "8j", 0.0706, 0.214, 0.5], ["B", "4g", 0.3757, 0.8757, 0]], "relaxed_in": "r²SCAN", "starting_structure": "a calculated one from the Materials Project"}, "ground_state": {"method": "r²SCAN", "program": "dft", "energy_above_hull_meV_per_atom": 0, "magnetic_order": "antiferromagnetic"}, "notes_on_the_results": {"notes": ["The plasma frequency is 2.08 eV in the ab plane and 2.92 along c, with a root mean square of 2.39. On their own k-mesh, these sums have 0.43 states per eV and atom at the Fermi level.", "The resistivity times λ is 30.8 × 10⁻¹⁶ Ω m² in the ab plane and 16.6 along c, with a harmonic mean of 23.9."]}, "run_times": {"this_property": ["r²SCAN single point with band energies, 5 runs (20 atoms, 324 k-points, spin-polarised): from 28 s (bands at 50 k-points) to 1.7 min (bands at 320 k-points) on 16 vCPUs (AMD EPYC), summing to 5.4 min.", "BoltzTraP2, band interpolation and Boltzmann transport, 3 runs (20 atoms): from 3 s (28 bands, 50 irreducible k-points) to 4 s (30 bands, 286 irreducible k-points) on 4 vCPUs (Intel Xeon), summing to 11 s.", "Together these used 87 vCPU-minutes."]}}